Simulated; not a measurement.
{"material": "amorphous Ge₄₈Te₃₄Se₁₈", "family": "selector and phase-change alloys", "design": {"base": "Ge", "second": "Te", "second_percent": 34, "third": "Se", "third_percent": 18, "fourth": null, "fourth_percent": 0}, "nominal_atomic_percent": {"Ge": 48.0, "Se": 18.0, "Te": 34.0}, "method": "One cell of this glass, which learned potentials quenched from the melt and DFT then relaxed. One cell's values scatter about the glass's. The melts were cooled under a load, which was chosen to bring six trial glasses near their measured densities. So fast a quench leaves more disorder than a real glass has, and the composition may really crystallise or unmix. VASP then calculated the cells in r²SCAN+rVV10 at one k-point, without spin. A cell counts as relaxed if no force is over 0.15 eV/Å. A learned potential proposes how the ions follow a strain or a field, and directions in which it slides are pinned. That can leave one cell's modulus a fifth too high. The moduli are Voigt's averages, an upper bound. Neighbours are counted within 0.4 Å of the sum of their covalent radii but not across four-membered rings, and their means are over the atoms. The mean bond length averages each kind of bond's median. The formation energy is from the elements' crystals and molecules, whose runs had their own cutoff and k-meshes, with no correction. The electrons' responses are plain r²SCAN's. The spectrum is of independent electrons on a finer mesh, with the empty bands raised by HSE06's shift. Tauc's line is fitted where α is 100,000 to 400,000 per cm. The index is at 1550 nm, from that spectrum alone. The index leaves out the defects' absorption, below the Tauc gap or under 0.25 eV in r²SCAN. A nearly gapless cell's index can be a fifth from the others'.", "check_against_measurements": {"summary": "Against measurements on chalcogenide films and glasses, this method's mean error, and its root-mean-square error in a change, were: density 3% low and 4% (32 cases, and 1 with no value); Young's modulus 14% low and 20% (32 cases); index 7% high and 11% (18 cases); dielectric constant κ 4% high and 24% (8 cases, and 2 with no value); Tauc gap 22% low and 29% (27 cases). Over amorphous materials of all sorts, they were 1% high and 2% for 50 bond lengths, and 1% high and 13% for 53 coordination numbers. Between like materials the Tauc gap did no better than predicting no change. There were too few cases to judge dielectric constant κ. No formation energy or thermal conductivity was compared.", "properties": {"density": {"bar": "met", "least_change_taken_as_resolved": "10%"}, "Young's modulus": {"bar": "missed, with an error in a change of 20%, against a bar of 13% and 44% for predicting no change", "least_change_taken_as_resolved": "22%"}, "refractive index": {"bar": "missed, with an error in a change of 11%, against a bar of 3.5% and 22% for predicting no change", "least_change_taken_as_resolved": "13%"}, "mean bond length": {"bar": "missed, with an error in a change of 2.7% among films, against a bar of 2% and 22% for predicting no change", "least_change_taken_as_resolved": "4%"}, "mean coordination number": {"bar": "missed, with an error in a change of 13% (15% among films), against a bar of 10% and 69% for predicting no change", "least_change_taken_as_resolved": "17%"}}, "failed": {"Tauc gap, between like materials": "an error in a change of 29%, against a bar of 9% and 24% for predicting no change"}}, "atoms_in_the_cell": {"Ge": 48, "Se": 18, "Te": 34}, "density_g_per_cm3": 5.198, "youngs_modulus_gpa": 25.611, "mean_coordination": 2.94, "mean_bond_length_angstrom": 2.63, "formation_energy_ev_per_atom": -0.005, "bulk_modulus_gpa": 20.726, "shear_modulus_gpa": 9.896, "failures": [], "structure_from_the_learned_potential": {"cubic_cell_side_angstrom": 14.235, "positions_angstrom": {"Ge": [[9.921, 4.874, 0.517], [8.95, 10.804, 7.526], [13.119, 13.916, 7.383], [9.535, 1.746, 2.63], [8.763, 7.065, 0.393], [11.698, 6.693, 6.674], [1.536, 10.199, 6.797], [6.298, 1.695, 1.604], [5.524, 10.73, 12.256], [13.307, 0.513, 1.184], [12.128, 1.312, 4.716], [7.621, 4.435, 7.07], [12.888, 4.745, 10.123], [0.897, 9.983, 13.336], [12.89, 8.43, 10.755], [8.284, 9.694, 10.614], [5.783, 12.077, 0.231], [0.266, 12.986, 10.211], [6.042, 5.461, 12.81], [8.007, 6.615, 3.668], [3.302, 0.133, 4.056], [2.434, 2.487, 2.391], [3.648, 4.476, 13.002], [2.601, 0.369, 13.048], [5.847, 5.412, 8.534], [4.557, 5.997, 4.944], [9.686, 12.252, 13.462], [5.595, 11.346, 4.498], [6.435, 13.171, 6.966], [6.596, 9.27, 5.776], [14.033, 6.62, 2.255], [2.644, 12.368, 2.426], [13.582, 3.59, 6.35], [12.342, 7.111, 0.397], [4.277, 1.716, 6.21], [9.299, 13.036, 4.92], [11.186, 10.305, 13.498], [1.054, 2.049, 9.588], [9.618, 3.714, 11.233], [0.832, 7.828, 5.838], [9.98, 3.27, 7.633], [2.218, 6.441, 4.26], [3.947, 4.134, 9.384], [11.759, 0.999, 11.011], [3.851, 8.16, 10.398], [8.129, 4.113, 13.156], [1.664, 11.158, 11.17], [14.12, 12.411, 4.439]], "Se": [[4.657, 14.175, 0.726], [1.279, 14.105, 8.274], [5.736, 7.372, 3.402], [12.21, 12.917, 9.468], [0.24, 0.587, 11.697], [0.863, 0.349, 4.544], [6.439, 7.401, 14.198], [12.808, 10.713, 11.834], [2.048, 7.507, 2.125], [10.229, 9.504, 8.956], [8.99, 10.208, 5.237], [11.334, 4.499, 5.635], [9.613, 1.467, 5.125], [12.874, 2.566, 8.7], [13.51, 11.433, 6.534], [9.286, 13.164, 7.439], [1.156, 10.692, 3.507], [9.262, 8.219, 2.456]], "Te": [[9.979, 8.221, 12.505], [8.177, 12.067, 1.324], [12.433, 9.715, 1.399], [0.056, 6.061, 7.641], [8.515, 6.83, 6.216], [1.124, 9.226, 9.428], [14.223, 7.104, 12.739], [3.706, 12.414, 6.014], [6.698, 13.754, 4.171], [4.434, 2.46, 11.304], [4.466, 7.23, 7.24], [2.484, 5.822, 10.68], [12.041, 2.759, 2.356], [3.926, 12.413, 10.859], [0.687, 4.396, 3.617], [9.154, 1.508, 10.006], [10.305, 5.532, 9.363], [6.473, 10.559, 8.356], [7.425, 1.66, 13.406], [6.587, 6.848, 10.577], [1.078, 2.445, 0.118], [4.569, 3.828, 1.54], [11.052, 0.245, 13.681], [3.588, 8.905, 13.037], [8.229, 4.245, 2.485], [1.212, 12.614, 0.209], [12.875, 7.933, 4.365], [5.926, 1.225, 8.202], [2.543, 3.449, 7.274], [11.973, 3.572, 12.431], [5.92, 3.684, 5.108], [8.396, 12.371, 11.252], [4.568, 10.551, 2.105], [11.858, 13.074, 3.324]]}}, "structure_relaxed_by_dft": {"cubic_cell_side_angstrom": 14.348, "positions_angstrom": {"Ge": [[9.79, 4.662, 0.393], [9.009, 10.713, 7.565], [13.573, 0.287, 7.569], [9.307, 1.738, 2.605], [8.865, 6.987, 0.246], [11.958, 6.778, 6.529], [1.078, 10.361, 6.129], [6.282, 1.625, 1.44], [5.552, 10.836, 12.452], [13.141, 0.777, 0.991], [11.904, 1.401, 4.596], [7.744, 3.83, 7.236], [12.925, 5.186, 10.241], [1.29, 9.944, 13.918], [13.159, 8.73, 10.672], [8.456, 9.62, 10.689], [5.886, 11.894, 0.477], [0.356, 13.411, 10.636], [6.087, 5.603, 12.718], [8.09, 6.496, 3.576], [3.288, 14.028, 4.484], [1.898, 2.457, 1.26], [3.621, 4.662, 12.982], [2.905, 0.225, 13.644], [6.107, 5.356, 8.514], [4.688, 5.631, 4.846], [9.749, 12.347, 13.652], [5.511, 10.917, 4.896], [6.671, 13.281, 7.632], [6.819, 8.68, 5.921], [14.283, 6.363, 2.076], [2.636, 12.33, 2.664], [14.001, 3.922, 6.589], [12.481, 7.198, 0.248], [4.37, 1.576, 6.565], [9.322, 12.854, 5.022], [11.325, 10.431, 13.567], [1.343, 2.3, 10.154], [9.605, 3.808, 11.243], [1.256, 7.737, 5.578], [10.569, 3.207, 7.837], [2.331, 5.997, 4.116], [4.064, 4.364, 9.418], [12.045, 1.255, 11.145], [3.682, 8.452, 10.309], [7.985, 3.977, 13.125], [1.411, 11.377, 11.697], [13.937, 12.861, 4.375]], "Se": [[4.722, 13.979, 1.037], [1.581, 0.091, 8.784], [5.773, 7.088, 3.292], [12.496, 13.485, 9.606], [0.38, 0.9, 12.152], [0.949, 0.452, 4.612], [6.581, 7.5, 14.143], [12.646, 10.971, 11.694], [2.225, 7.202, 2.042], [10.39, 9.576, 9.054], [9.202, 10.192, 5.286], [11.699, 4.466, 5.707], [9.463, 1.512, 5.059], [13.114, 3.0, 8.937], [13.158, 12.311, 6.527], [9.24, 13.143, 7.608], [0.791, 10.87, 3.612], [9.387, 8.068, 2.354]], "Te": [[10.204, 8.224, 12.621], [8.295, 12.228, 1.505], [12.545, 9.726, 1.341], [0.22, 6.454, 7.687], [8.732, 6.458, 6.069], [1.208, 9.769, 9.6], [0.116, 7.647, 12.825], [3.376, 11.935, 6.308], [6.597, 13.402, 4.784], [4.148, 2.589, 11.347], [4.644, 7.078, 7.071], [2.498, 6.036, 10.671], [11.838, 2.931, 2.307], [3.812, 12.753, 11.595], [0.617, 4.096, 3.469], [9.485, 1.512, 10.077], [10.27, 5.573, 9.357], [6.567, 10.111, 8.307], [7.167, 1.533, 13.264], [6.682, 6.958, 10.518], [1.068, 4.162, 13.732], [4.332, 3.611, 1.281], [10.957, 0.372, 13.7], [3.647, 8.889, 13.036], [7.963, 4.188, 2.293], [1.15, 12.93, 0.573], [13.251, 7.84, 4.267], [6.288, 1.516, 8.471], [2.654, 3.451, 7.439], [11.933, 4.058, 12.526], [6.016, 3.34, 5.134], [8.337, 12.342, 11.502], [4.494, 10.415, 2.295], [11.938, 13.427, 2.794]]}}, "run_times": ["melt and quench on a learned NEP in LAMMPS, and an anneal on PET-MAD-S 1.6, 6 runs (100 atoms): 1,032 to 2,513 s each on 4 vCPUs (AMD EPYC).", "r²SCAN+rVV10 relaxation in VASP, 6 runs (100 atoms): 555 to 2,104 s each on 16 vCPUs (AMD EPYC).", "r²SCAN response to a field in VASP, with no result, 3 runs: 107 to 9,980 s each on 16 vCPUs (AMD EPYC).", "r²SCAN+rVV10 elastic constants in VASP, 6 runs (100 atoms): 645 to 2,272 s each on 16 vCPUs (AMD EPYC, Intel Xeon).", "HSE06 levels in VASP, 4 runs (100 atoms): 158 to 248 s each on 16 vCPUs (AMD EPYC, Intel Xeon).", "r²SCAN optical spectrum in VASP, 4 runs (100 atoms): 330 to 909 s each on 16 vCPUs (AMD EPYC, Intel Xeon).", "r²SCAN response to a field in VASP (100 atoms): 6,981 s on 16 vCPUs (AMD EPYC)."]}